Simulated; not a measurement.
{"formula": "V4N3", "space_group": "I4/mmm", "property": "Bader charges", "method": {"name": "r²SCAN, with Bader's analysis of the density", "program": "our DFT code", "known_error": "In our tests on over 100 crystals, our DFT code's and VASP's mean charges of an element differed by 0.01 e in the median, and by about 0.3 e at most, in perchlorates, where our DFT code's match a calculation with all the electrons."}, "notes": ["Sites are numbered by element in the order of the structure's list, and are given only where an element's atoms differ by 0.05 e or more.", "A Bader charge is not an oxidation state: in a salt it's usually smaller, and in an alloy it also counts how the atoms share the space.", "Our own script averages the atoms' charges, and gives any maximum of the density on a bond between two like atoms of a non-metal or metalloid to those atoms.", "Electrons between the atoms, as in an electride, count as an atom's unless the density has a maximum there.", "The remaining notes are on the crystal's structure and ground state.", "r²SCAN can give a metal moments that are too large, or that the real one lacks, and can choose the wrong order."], "caution": "The crystal's structure or ground state is in some doubt; see the notes after the results.", "values": {"mean_charges_e": {"V": 1.3, "N": -1.73}, "charges_of_unlike_sites_e": {"V1": 1.17, "V2": 1.43}, "mean_basin_volumes_Å3": {"V": 9.3, "N": 9.8}}, "structure": {"cell": {"a": 4.077, "c": 7.975}, "sites": [["V", "4c", 0, 0.5, 0], ["V", "4e", 0, 0, 0.2549], ["N", "2a", 0, 0, 0], ["N", "4d", 0, 0.5, 0.25]], "relaxed_in": "r²SCAN", "starting_structure": "a calculated one from the Materials Project"}, "ground_state": {"method": "r²SCAN", "program": "our DFT code", "energy_above_hull_meV_per_atom": 93, "magnetic_order": "antiferromagnetic"}, "notes_on_the_results": {"notes": ["The remaining notes are on the crystal's structure and ground state.", "Learned potentials relaxed some other structures of this formula and put them higher, and DFT didn't calculate them, so one may still be lower."]}, "run_times": {"this_property": ["Our DFT code, r²SCAN single point with Bader charges (14 atoms, 864 k-points, spin-polarised): 65 s on 16 vCPUs (AMD EPYC)."]}}